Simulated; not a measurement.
{"material": "amorphous SiO₂/largely crystalline HfO₂ with an oxide layer of 75% Y and 25% Sr", "family": "dipole layers between amorphous silica and largely crystalline hafnia", "design": {"dopant": "Sr", "codopant": "Y", "share": 75}, "added_cations_1e14_per_cm2": {"Sr": 1.81, "Y": 5.44}, "method": "Learned potentials made this structure. NEP89 quenched the two films, and PET-MAD relaxed them, and then, with every mass set to 25 u, melted the middle of the stack at 5000 K, held it at 3200 K for 4.5 ps, cooled it to 1400 K in 9 ps and then to 100 K, and relaxed it. r²SCAN at 500 eV (PAW, Γ point, dipole correction) then relaxed it for up to 12 steps, towards 0.12 eV/Å. Atoms tagged 0 stayed where the potentials put them, and those tagged 2 moved as one body. The undoped stacks' and crystalline oxides' values were calculated beforehand in the DFT code, with the same PAW files. A threshold shift is the vacuum step of a blank, which is the same stack with a layer of HfO₂, less this stack's.", "check_against_measurements": "This method missed its check: for six elements, differences between mean shifts were 0.32 V off, where 0.25 was allowed and predicting no change gives 0.44. That supports a large change's direction, and not its size. The other quantities are unchecked. Measured with Sr alone, in other stacks: the most negative of five caps of unknown dose (Kirsch et al., Applied Physics Letters, 2008), whose shifts were 0.25 to 0.6 V in size (Sivasubramani et al., VLSI Symposium 2007). Measured with Y alone, in other stacks: −0.14 V for 0.1 nm of its oxide, and −0.22 V for 0.7 nm (Zheng et al., IEEE Transactions on Electron Devices, 2022).", "limits": "There is no silicon channel, gate metal or fixed charge, and the layer was put at the interface by hand. The potentials have no explicit long-range electrostatics. PET-MAD's energies favour large dipoles more than r²SCAN's do, so it probably exaggerates differences between layers. The slab's free faces can set its gap. The melt's height is fixed by an assumed volume for each oxide, which the added thickness mostly repeats.", "note": "This is one small glass. Its step scatters from glass to glass by 0.6 to 1.2 V, depending on the layer, so only the mean of many is a prediction. A state's shares are as the DFT code divides it among the atoms, and another division would give other shares.", "zero_of_the_shifts": "The blank only adds HfO₂ to HfO₂, which should shift nothing, yet its vacuum step lies 0.26 ± 0.05 V from that of the stack with no layer, for an unknown cause. So the zero of these shifts is unsure by about that much, and those from the blank were mostly more negative than the measured ones.", "threshold_shift_of_all_cells_V": {"mean": -0.587, "standard_error": 0.08, "cells": 128, "mean_from_the_stack_with_no_layer": -0.322}, "r2SCAN": {"vacuum_step_hafnia_less_silica_eV": -1.057, "slab_gap_eV": 4.371, "highest_filled_state_shares": {"Si": 0.01, "O": 0.96, "Hf": 0.02, "Y": 0.01, "Sr": 0.0}, "lowest_empty_state_shares": {"Si": 0.0, "O": 0.4, "Hf": 0.6, "Y": 0.0, "Sr": 0.0}, "threshold_shift_V": -0.361, "largest_force_left_eV_per_angstrom": 0.319, "dopants": {"Sr": {"effective_coordination_number": 5.27, "oxygen_bond_angstrom": 2.587, "share_of_its_oxygens_on_Si": 0.75, "share_of_its_oxygens_on_Hf": 0.25}, "Y": {"effective_coordination_number": 5.28, "oxygen_bond_angstrom": 2.257, "share_of_its_oxygens_on_Si": 0.48, "share_of_its_oxygens_on_Hf": 0.58}}, "Si_O_Si_bridges": 38, "oxygens_on_one_Si": 20, "O_O_bonds": 0}, "structure_from_the_learned_potentials": {"cell_angstrom": [10.5, 10.5, 29.0], "elements": "Si O O Si Si Si Si O O Si Si O Si O O O O O O Si O O Si O O O O Si O Si O Si O O O O O O Si O O O Si O Si O Si Si O Si O Si Si O O Si O O O O O O O Si O Si O O O O O O O O O Hf Hf Hf O O O Hf O Hf O Hf O Hf Hf Hf O O O Hf O O Hf Hf O O Hf Hf O O O Hf O O Hf O O Hf O O O O O Hf Hf O O Hf O O Hf O O Hf Hf O O O O O O O O O O O Hf O O O Y Sr O O O Y Y Y O O O Y O O O Y O Sr O", "tags": "0001100000110101011101100110010111110111010011111000110111100100101010101212122222122221221121121121212111221112112121221122122221112112112111221111111111111111111", "positions_angstrom": [[0.76, 0.581, 6.04], [4.452, 4.374, 8.206], [8.65, 3.185, 6.929], [4.762, 7.312, 16.099], [8.505, 4.268, 10.385], [4.683, 7.5, 6.739], [5.706, 1.906, 6.132], [0.191, 9.733, 6.746], [2.17, 0.05, 5.387], [8.631, 1.666, 6.34], [6.37, 6.396, 10.598], [2.624, 8.923, 9.867], [9.533, 9.768, 7.889], [5.652, 6.043, 15.648], [4.379, 6.017, 6.126], [2.247, 6.524, 10.381], [1.183, 1.844, 6.965], [9.767, 1.097, 12.517], [7.5, 0.324, 11.383], [10.278, 4.826, 12.706], [5.341, 3.475, 5.868], [5.436, 10.337, 9.862], [4.621, 3.23, 12.126], [3.704, 10.429, 7.642], [3.813, 7.754, 8.095], [3.542, 2.596, 13.271], [8.431, 2.748, 10.908], [9.352, 4.511, 7.533], [2.787, 3.875, 6.229], [1.525, 7.175, 11.715], [4.206, 8.718, 5.749], [1.291, 8.179, 19.01], [1.579, 0.363, 11.139], [10.336, 0.246, 17.725], [8.528, 6.941, 14.501], [7.522, 2.099, 13.371], [7.197, 1.58, 5.59], [5.349, 10.042, 12.634], [3.579, 3.398, 9.294], [9.29, 5.185, 11.47], [8.646, 0.603, 7.582], [3.449, 7.44, 15.187], [1.56, 3.396, 7.176], [2.054, 3.38, 8.722], [3.428, 7.491, 9.667], [2.55, 2.829, 15.686], [1.18, 9.584, 10.302], [3.5, 1.867, 14.815], [10.447, 9.859, 9.253], [7.62, 7.162, 7.888], [9.89, 1.242, 5.347], [4.726, 0.668, 8.672], [5.842, 0.384, 11.373], [6.839, 6.826, 12.069], [8.622, 8.436, 7.885], [8.335, 1.58, 12.041], [7.24, 7.162, 9.451], [3.862, 1.814, 9.416], [6.966, 4.847, 10.276], [9.582, 4.357, 9.129], [0.354, 4.46, 6.897], [0.47, 8.361, 11.232], [4.675, 0.869, 5.412], [4.265, 4.461, 6.581], [5.353, 4.385, 12.923], [3.661, 10.243, 6.017], [4.805, 6.855, 10.32], [8.454, 5.859, 7.304], [0.635, 6.254, 12.774], [5.608, 1.663, 7.749], [3.774, 3.863, 10.851], [6.298, 7.531, 7.001], [10.167, 5.338, 19.926], [6.663, 1.751, 23.651], [5.072, 8.788, 19.94], [5.225, 1.75, 22.125], [3.781, 3.381, 19.373], [10.48, 5.245, 22.121], [6.337, 10.498, 21.838], [9.108, 5.244, 23.589], [3.811, 7.005, 21.646], [10.475, 1.749, 22.122], [0.973, 3.773, 12.667], [5.223, 8.751, 22.131], [3.809, 0.003, 21.643], [7.81, 10.498, 23.223], [9.07, 3.489, 21.638], [0.736, 5.454, 18.042], [7.813, 6.997, 23.224], [7.814, 3.494, 23.221], [4.161, 6.906, 17.547], [9.96, 1.773, 19.995], [3.852, 8.755, 23.603], [8.427, 6.744, 19.579], [7.544, 5.021, 19.828], [9.063, 6.999, 21.639], [9.262, 10.431, 19.405], [6.23, 1.723, 17.508], [1.411, 8.75, 23.65], [7.316, 4.032, 15.759], [2.56, 6.999, 23.228], [8.991, 3.565, 19.502], [6.346, 3.498, 21.83], [4.97, 3.346, 17.767], [8.233, 9.875, 14.263], [8.531, 2.759, 14.952], [1.097, 3.497, 21.83], [6.669, 5.245, 23.651], [9.654, 7.2, 16.053], [10.201, 1.697, 15.445], [0.122, 8.788, 19.975], [2.562, 3.497, 23.224], [2.654, 1.593, 18.929], [8.031, 8.745, 19.686], [1.09, 6.999, 21.837], [8.386, 8.835, 16.928], [1.088, 0.0, 21.837], [3.888, 0.113, 19.496], [2.558, 0.0, 23.227], [9.104, 8.749, 23.594], [2.593, 9.118, 18.998], [9.344, 10.321, 15.866], [3.853, 1.75, 23.6], [3.818, 3.496, 21.642], [4.041, 7.05, 19.478], [6.338, 7.0, 21.84], [1.417, 5.247, 23.65], [10.474, 8.75, 22.123], [5.229, 5.247, 22.126], [9.234, 4.364, 13.866], [8.982, 6.132, 17.691], [2.005, 6.724, 19.396], [9.06, 10.5, 21.636], [4.705, 5.215, 19.904], [0.574, 7.693, 17.676], [6.664, 8.748, 23.653], [10.204, 3.66, 17.863], [2.242, 4.172, 18.342], [1.411, 1.753, 23.652], [5.033, 1.776, 20.003], [6.665, 9.023, 18.146], [7.539, 3.005, 18.285], [3.857, 5.248, 23.595], [9.103, 1.744, 23.596], [2.192, 8.919, 14.416], [8.688, 8.437, 12.445], [5.116, 0.018, 17.91], [0.154, 8.883, 15.187], [7.546, 1.159, 16.037], [1.125, 2.134, 17.359], [6.209, 10.326, 14.599], [1.285, 1.65, 12.741], [4.929, 1.491, 15.459], [6.578, 7.042, 18.527], [5.464, 1.964, 11.552], [6.97, 5.492, 13.953], [2.597, 7.841, 12.671], [0.663, 5.756, 16.012], [7.488, 0.422, 18.62], [6.508, 4.991, 17.632], [5.667, 8.676, 16.125], [2.584, 5.096, 14.532], [2.594, 0.548, 14.399]]}, "structure_after_r2SCAN": {"cell_angstrom": [10.5, 10.5, 29.0], "elements": "Si O O Si Si Si Si O O Si Si O Si O O O O O O Si O O Si O O O O Si O Si O Si O O O O O O Si O O O Si O Si O Si Si O Si O Si Si O O Si O O O O O O O Si O Si O O O O O O O O O Hf Hf Hf O O O Hf O Hf O Hf O Hf Hf Hf O O O Hf O O Hf Hf O O Hf Hf O O O Hf O O Hf O O Hf O O O O O Hf Hf O O Hf O O Hf O O Hf Hf O O O O O O O O O O O Hf O O O Y Sr O O O Y Y Y O O O Y O O O Y O Sr O", "tags": "0001100000110101011101100110010111110111010011111000110111100100101010101212122222122221221121121121212111221112112121221122122221112112112111221111111111111111111", "positions_angstrom": [[0.76, 0.581, 6.04], [4.452, 4.374, 8.206], [8.65, 3.185, 6.929], [5.119, 7.394, 15.701], [8.345, 4.06, 10.222], [4.683, 7.5, 6.739], [5.706, 1.906, 6.132], [0.191, 9.733, 6.746], [2.17, 0.05, 5.387], [8.631, 1.666, 6.34], [6.331, 6.314, 10.509], [2.634, 8.824, 9.907], [9.533, 9.768, 7.889], [5.965, 6.069, 15.316], [4.379, 6.017, 6.126], [2.21, 6.309, 9.97], [1.183, 1.844, 6.965], [9.803, 1.037, 11.916], [7.36, 0.154, 11.423], [10.293, 4.479, 12.49], [5.341, 3.475, 5.868], [5.379, 10.27, 9.826], [4.625, 3.169, 12.042], [3.704, 10.429, 7.642], [3.813, 7.754, 8.095], [3.507, 2.48, 13.061], [8.138, 2.473, 10.398], [9.352, 4.511, 7.533], [2.787, 3.875, 6.229], [1.469, 6.771, 11.367], [4.206, 8.718, 5.749], [1.692, 8.274, 18.579], [1.57, -0.327, 11.722], [10.641, 0.293, 17.299], [8.772, 6.798, 14.172], [7.729, 2.201, 13.063], [7.197, 1.58, 5.59], [5.083, 9.997, 12.571], [3.578, 3.403, 9.275], [8.917, 4.655, 11.61], [8.646, 0.603, 7.582], [3.943, 7.691, 14.657], [1.56, 3.396, 7.176], [2.054, 3.38, 8.722], [3.414, 7.396, 9.606], [2.82, 2.915, 15.49], [1.152, 9.365, 10.371], [3.672, 1.852, 14.632], [10.496, 9.88, 9.289], [7.62, 7.162, 7.888], [9.89, 1.242, 5.347], [4.726, 0.668, 8.672], [5.719, 0.304, 11.344], [6.836, 6.714, 11.967], [8.622, 8.436, 7.885], [8.31, 1.482, 11.696], [7.237, 7.151, 9.442], [3.838, 1.804, 9.408], [6.868, 4.776, 10.08], [9.582, 4.357, 9.129], [0.354, 4.46, 6.897], [0.428, 7.984, 10.934], [4.675, 0.869, 5.412], [4.265, 4.461, 6.581], [5.333, 4.304, 12.897], [3.661, 10.243, 6.017], [4.777, 6.779, 10.277], [8.454, 5.859, 7.304], [0.477, 5.926, 12.313], [5.608, 1.663, 7.749], [3.838, 3.89, 10.795], [6.298, 7.531, 7.001], [10.592, 5.441, 19.505], [7.111, 1.838, 23.238], [5.448, 8.891, 19.542], [5.673, 1.837, 21.712], [4.175, 3.45, 19.021], [10.928, 5.332, 21.708], [6.785, 10.586, 21.426], [9.556, 5.331, 23.176], [4.259, 7.092, 21.233], [10.923, 1.836, 21.709], [0.923, 3.453, 12.132], [5.67, 8.838, 21.718], [4.257, 0.09, 21.23], [8.258, 10.585, 22.81], [9.517, 3.576, 21.225], [1.18, 5.51, 17.661], [8.261, 7.084, 22.811], [8.261, 3.581, 22.808], [4.405, 6.991, 17.098], [10.418, 1.853, 19.562], [4.299, 8.842, 23.19], [8.847, 6.81, 19.162], [7.969, 5.114, 19.488], [9.511, 7.086, 21.226], [9.647, 10.497, 19.027], [6.587, 1.816, 17.238], [1.859, 8.837, 23.237], [7.418, 3.834, 15.5], [3.008, 7.086, 22.815], [9.425, 3.65, 19.11], [6.794, 3.585, 21.417], [5.338, 3.431, 17.426], [8.442, 9.847, 13.947], [8.705, 2.612, 14.726], [1.544, 3.584, 21.417], [7.116, 5.333, 23.238], [9.999, 7.113, 15.639], [10.494, 1.549, 14.871], [0.574, 8.911, 19.594], [3.01, 3.584, 22.812], [3.033, 1.695, 18.62], [8.452, 8.792, 19.3], [1.537, 7.086, 21.424], [8.77, 8.781, 16.577], [1.535, 0.087, 21.424], [4.257, 0.171, 19.085], [3.006, 0.088, 22.814], [9.551, 8.836, 23.181], [2.923, 9.297, 18.425], [9.712, 10.175, 15.458], [4.301, 1.837, 23.187], [4.266, 3.583, 21.229], [4.532, 7.104, 19.043], [6.786, 7.087, 21.427], [1.864, 5.334, 23.238], [10.922, 8.837, 21.71], [5.677, 5.334, 21.714], [9.629, 4.208, 13.927], [9.231, 6.089, 17.254], [2.466, 6.869, 18.989], [9.507, 10.587, 21.224], [5.158, 5.278, 19.502], [0.8, 7.684, 17.386], [7.111, 8.836, 23.24], [10.619, 3.725, 17.46], [2.654, 4.276, 18.047], [1.858, 1.84, 23.239], [5.47, 1.831, 19.57], [7.05, 9.099, 17.783], [7.945, 3.063, 17.979], [4.305, 5.335, 23.182], [9.551, 1.831, 23.183], [2.587, 8.974, 13.62], [8.746, 8.302, 12.204], [5.487, 0.083, 17.506], [0.507, 8.804, 14.71], [7.835, 1.039, 15.783], [1.479, 2.116, 17.078], [6.41, 10.32, 14.368], [1.166, 1.508, 12.882], [5.187, 1.553, 15.103], [6.845, 7.124, 18.225], [5.488, 1.91, 11.483], [7.214, 5.292, 13.679], [2.621, 7.18, 12.39], [1.097, 5.82, 15.646], [7.85, 0.478, 18.333], [6.885, 5.056, 17.32], [6.106, 8.686, 15.843], [3.076, 5.275, 14.198], [2.737, 0.515, 14.45]]}, "run_times": ["melt and quench of 2 cells with the learned potential PET-MAD, 64 runs (163 atoms): 2,223 to 6,086 s each on 4 vCPUs (AMD EPYC, Intel Xeon).", "r²SCAN relaxation, 128 runs (163 atoms): 107 to 1,267 s each on 16 vCPUs (AMD EPYC, Intel Xeon).", "HSE06 single point, 4 runs (163 atoms): 440 to 743 s each on 16 vCPUs (AMD EPYC)."]}